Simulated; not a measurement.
{"formula": "TbBi2O4Br", "space_group": "P4/mmm", "property": "point defect", "of": {"defect": "Tb on Bi's site"}, "method": {"name": "DD-RSH-CAM supercell at one k-point, with the atoms held where r²SCAN left them after a search in PBEsol, and corrected for its size, with the 4f electrons of Tb held in the core, as many as Tb³⁺ has", "program": "VASP 6.6.1, with our DFT code for the band gap and the permittivities, and pydefect 0.10.1 for the correction", "known_error": "This sort of defect wasn't checked systematically, but donors' levels deeper than 0.1 eV were 0.4 eV from measured ones on average, and anion vacancies' 0.2 eV; any level at which the 4f shell of Tb gains or loses an electron is missing, and so is any charge that needs one."}, "notes": ["Charges from +4 to −2 were calculated, in a supercell of 64 atoms whose images lie 11.0 Å apart. There, at one mean-value k-point, away from Γ, VASP relaxed 18 defect structures with PBEsol, and then, with r²SCAN, the best at each charge that the defect held. A relaxation stops, often at its first step in the second functional, once it is predicted to gain under 4 meV more in the first or 8 meV in the second, and that gain is counted. One that runs out of steps may have up to 50 meV left. The size correction (after Kumagai and Oba) uses a static permittivity of 16 to 28 by axis.", "VASP then ran DD-RSH-CAM on three of the defect's structures and on the perfect cell, with the atoms held. Those are the states that were stable in r²SCAN or might become so, and the hybrid hasn't tested any other charge. The valence-band top is the perfect cell's highest level, moved by r²SCAN's step from its k-point to the true top, and the gap of 2.8 eV is DD-RSH-CAM's by our DFT code. These values leave out spin–orbit coupling, which narrows the ground state's gap by 0.18 eV. The 4f electrons of Tb are held in the core, so any band edge, level or trapping that they would bring is left out. DD-RSH-CAM's share of exact exchange falls from 100% at short range to 19% at long range, which is the inverse of the crystal's electronic permittivity, and is half way between at 0.4 Å.", "A real Tb ion may take a hole itself, and turn tetravalent, so a state or level that has holes on other atoms may not be real.", "An electron that might trap itself beside it wasn't sought. This Tb has no valence electron left to give once the defect's charge is 0, so at +2 the further holes are on the host's atoms. Only the nearest neighbours are listed, so longer bonds may be left out.", "In our tests on nine oxides of Zn, Cd or main-group metals, DD-RSH-CAM's gap was always wider than the measured one, by 0.7 eV on average. So this gap may be too wide, and levels may lie nearer one edge or both than is given.", "The remaining notes are on the crystal's structure and ground state.", "Tb is calculated as trivalent, with its 4f electrons held in the core, so their moment and levels are left out. Its PAW file is pslibrary's, regenerated with an added f projector that was set by agreement with VASP.", "Tb's filled 4f level can really lie above the anions' bands, and narrow the gap greatly.", "The gap in r²SCAN is typically 20 to 30% too narrow, by our tests.", "With spin–orbit coupling a gap in r²SCAN is usually too narrow, so it needn't be nearer the real one than the gap without.", "The ground state's values with spin–orbit coupling are our DFT code's without it, plus the changes that VASP finds in r²SCAN, since our DFT code can't add it with our PAW files that hold 4f electrons in the core."], "caution": "Some of these results are doubtful; see the notes after them.", "structure": {"cell": {"a": 3.886, "c": 9.265}, "sites": [["Tb", "1a", 0, 0, 0], ["Bi", "2h", 0.5, 0.5, 0.2683], ["O", "4i", 0, 0.5, 0.1497], ["Br", "1b", 0, 0, 0.5]], "relaxed_in": "r²SCAN", "starting_structure": "a measured one from the Crystallography Open Database"}, "values": {"host_band_gap_eV": 2.84, "stable_charges": null, "transition_levels": [{"charges": "+2/0", "above_valence_band_eV": null, "below_conduction_band_eV": null}]}, "ground_state": {"method": "r²SCAN", "program": "our DFT code", "energy_above_hull_meV_per_atom": 0, "magnetic_order_without_4f_moments": "none"}, "notes_on_the_results": {"notes": ["The study in r²SCAN has these doubts. At a charge of +1 no opposite charge draws the hole, and the perfect crystal may trap one about as deeply, as it did in about half of our other such cases. So that charge's energy and levels aren't settled. Whether a charge more positive than 0 is stable isn't known, since that turns on an energy that this method can't give. The hybrid ran only on its structures, so a level beside a charge of +1 isn't settled here either.", "As the Fermi level rises through the gap, the defect's charge seems to go from +2 to 0. (+2/0) isn't settled, and came out 0.56 eV above the valence-band top and 2.29 eV below the conduction-band bottom. It takes more than one electron at once (negative U), and there the charge +1 lies 0.43 eV higher. No negative state was found to be stable in the gap.", "Counting from the valence-band top, the study from r²SCAN's energies, in HSE06's gap of 2.3 eV, has (+1/0) at 0.03 eV. That puts (+1/0) 2.25 eV below HSE06's conduction-band bottom. That study's energy at a charge of +1 isn't plain r²SCAN's, whose self-interaction tends to spread a carrier. The trapped hole's energy is taken from its orbital, as calculated in the same structure without that carrier. Not all of that study's levels are settled.", "At a charge of 0, it has 4 O at 2.24 Å, where Bi had 4 O at 2.23 Å. At a charge of +2, it has 4 O at 2.20 to 2.22 Å and 3 Br at 3.03 to 3.17 Å, where Bi had 4 O at 2.23 Å, and lies 0.4 Å off the site, and two O have formed a bond of 1.53 Å.", "At a charge of +2, DD-RSH-CAM leaves a force of 1.3 eV/Å, net of any in the perfect cell, on an atom, so that state might gain up to some tenths of an eV by relaxing.", "The remaining notes are on the crystal's structure and ground state.", "The ground state's band edges weren't searched for again with spin–orbit coupling, so its gap with that may be too wide."]}, "run_times": {"this_property": ["Our DFT code, r²SCAN DFPT permittivity and Born charges with their ground state (8 atoms, 100 k-points, 400-point k-mesh for the field's response in a reduced basis, 1,176-point k-mesh for the sum of the electric susceptibility): 2.1 min on 4 vCPUs (AMD EPYC).", "Our DFT code, RPA@r²SCAN dielectric matrix at one q-point with its ground state (8 atoms, 4 k-points, 1,256 empty bands, 150 eV screening cutoff): 25 s on 16 vCPUs (Intel Xeon).", "Our DFT code, DD-RSH-CAM single point (8 atoms, 72 k-points): 39 s on 16 vCPUs (Intel Xeon).", "Our DFT code, DD-RSH-CAM's screened stand-in single point with band energies (8 atoms, 72 k-points, bands at 2 k-points): 68 s on 16 vCPUs (Intel Xeon).", "Our DFT code, r²SCAN single point, 2 runs (8 atoms): 11 s (72 k-points) and 13 s (256 k-points) on 4 vCPUs (Intel Xeon).", "Our DFT code, HSE06 single point with band energies (8 atoms, 72 k-points, bands at 2 k-points): 33 s on 16 vCPUs (Intel Xeon).", "Our DFT code, r²SCAN single point with band energies (8 atoms, 128 k-points, bands at 4 k-points): 14 s on 4 vCPUs (Intel Xeon).", "Our DFT code, r²SCAN DFPT Γ-point phonons, permittivity and Born charges with their ground state (8 atoms, 100 k-points, 400-point k-mesh for the field's response in a reduced basis, 1,176-point k-mesh for the sum of the electric susceptibility): 80 s on 16 vCPUs (AMD EPYC).", "pydefect, finite-size charge corrections, 24 runs: 1 to 4 s each on 4 vCPUs (AMD EPYC), summing to 49 s.", "Its runs, timed or not, include those on the perfect crystal, and the semilocal search for the defect's structures."]}}